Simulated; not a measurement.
{"formula": "Sc6Rh7Al16", "space_group": "Fm-3m", "property": "surface energy and work function", "of": {"face": "(1 0 0)", "terminations": ["4 Al, with Sc at 0.46 Å beneath it as cut", "4 Al, with Sc4Rh3 at 1.47 Å beneath it as cut"]}, "method": {"name": "r²SCAN on a slab", "program": "dft", "known_error": "In our r²SCAN tests, work functions were 0.2 eV too low on average and up to 0.7 (37 faces of 16 crystals), and five elements' mean surface energies within 21% of measurement; compounds' are untested."}, "notes": ["The surface stress is rough: in our test on one face of a metal, it went from 0.8 to 1.9 N/m with the mesh and the thickness.", "The cut breaks 15.9 Al–Al (2.75 Å), 15.9 Rh–Al (2.51 to 2.70 Å), 15.9 Sc–Al (2.95 to 3.00 Å), 5.3 Sc–Rh (3.12 Å) and 5.3 Sc–Sc (3.57 Å) bonds per nm², for the two new faces together.", "The slab's two sides differ, so its energy and stress are their means, and any pair of numbers is in the order of the terminations.", "The slab is bare and stoichiometric. A learned potential (PET-OMat) chose its cut and starting positions, from which r²SCAN relaxed it, with its middle held. A reconstruction may have been missed, and no other thickness was tried."], "structure": {"cell": {"a": 12.3}, "sites": [["Sc", "24e", 0.2949, 0, 0], ["Rh", "4a", 0, 0, 0], ["Rh", "24d", 0, 0.25, 0.25], ["Al", "32f", 0.1197, 0.1197, 0.1197], ["Al", "32f", 0.3327, 0.3327, 0.3327]], "relaxed_in": "r²SCAN", "starting_structure": "a calculated one from the Materials Project", "slab": {"atoms": 58, "thickness_A": 12.3, "surface_cell": {"a": 8.7, "b": 8.7, "gamma": 90.0}}}, "values": {"mean_surface_energy_J_per_m2": 1.82, "work_function_eV": [4.19, 4.12], "mean_tensile_surface_stress_averaged_over_directions_N_per_m": 1.1, "outer_atoms_move_out_from_slab_middle_A": [{"Al": -0.07}, {"Al": -0.22}]}, "ground_state": {"method": "r²SCAN", "program": "dft", "energy_above_hull_meV_per_atom": 4, "magnetic_order": "none"}, "notes_on_the_results": {"notes": ["Another cut of this face gives 1.85 J/m², as the mean of its two sides."]}, "run_times": {"this_property": ["The learned potential PET-OMat, first guess at the structure, which DFT may not use (29 atoms): 7 s on 4 vCPUs (AMD EPYC).", "The learned potential PET-OMat, screening and relaxations of candidate slabs, 4 runs: from 54 s (at most 112 atoms, 1 face) to 2.7 min (at most 200 atoms, 3 faces) on 16 vCPUs, summing to 6.8 min.", "r²SCAN relaxation in a fixed cell, 5 runs (cell with vacuum): from 45 s (58 atoms, 25 k-points, 5 steps) to 2.5 min (87 atoms, 15 k-points, 5 steps) on 16 vCPUs (AMD EPYC), summing to 6.0 min.", "r²SCAN single point, 8 runs: from 35 s (58 atoms, 49 k-points, cell with vacuum) to 2.2 min (87 atoms, 35 k-points, cell with vacuum) on 16 vCPUs (AMD EPYC), summing to 8.6 min.", "Together these used 5.7 vCPU-hours.", "These runs were for 5 cuts of its faces together."]}}